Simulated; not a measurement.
{"formula": "LiAlSi2O6", "space_group": "C2/c", "property": "point defect", "of": {"defect": "F on O's site", "site": ["O", "8f", 0.1348, 0.2673, 0.6997]}, "method": {"name": "r²SCAN supercell at one k-point, searched from several starting structures in PBEsol, corrected for its size, and set against HSE06's band edges", "program": "VASP 6.6.1, with our DFT code for the band edges and the permittivity, and pydefect 0.10.1 for the correction"}, "notes": ["The remaining notes are on the crystal's structure and ground state.", "The gap in r²SCAN is typically 20 to 30% too narrow, by our tests."], "caution": "Some of these results are doubtful; see the notes after them.", "values": {"host_band_gap_eV": 7.54, "stable_charges": [1, -1], "transition_levels": [{"charges": "+1/-1", "above_valence_band_eV": 5.95, "below_conduction_band_eV": 1.6}], "formation_energy_with_fermi_level_at_valence_band_top_eV": {"+1": -3.27, "0": 3.19, "-1": 8.62}, "formation_energy_with_fermi_level_in_mid_gap_eV": 0.5, "growth_for_these_energies": {"favours_the_defect": "most", "chemical_potentials_from_elements_at_0_K_eV": {"F": -4.77, "O": -4.53}, "in_equilibrium_with": ["the phases into which the crystal would decompose, in its place", "elemental Si", "solid LiAlSiO₄ from the Materials Project", "solid LiF from the Materials Project", "solid Al₂SiO₄F₂ from the Materials Project"]}}, "structure": {"cell": {"a": 9.495, "b": 8.388, "c": 5.221, "beta": 110.42}, "sites": [["Li", "4e", 0, 0.2284, 0.25], ["Al", "4e", 0, 0.5929, 0.25], ["Si", "8f", 0.2061, 0.0937, 0.7416], ["O", "8f", 0.1095, 0.4171, 0.1416], ["O", "8f", 0.1348, 0.2673, 0.6997], ["O", "8f", 0.1441, 0.0158, 0.4367]], "relaxed_in": "r²SCAN", "starting_structure": "a measured one from the Crystallography Open Database"}, "ground_state": {"method": "r²SCAN", "program": "our DFT code", "energy_above_hull_meV_per_atom": 7, "magnetic_order": "none"}, "notes_on_the_results": {"notes": ["Charges from +1 to −1 were calculated, in a supercell of 80 atoms whose images lie 9.5 Å apart. There, at one mean-value k-point, away from Γ, VASP relaxed 14 defect structures with PBEsol, and then, with r²SCAN, the best at each charge that the defect held. A relaxation stops, often at its first step in the second functional, once it is predicted to gain under 4 meV more in the first or 8 meV in the second, and that gain is counted. One that runs out of steps may have up to 50 meV left. The size correction (after Kumagai and Oba) uses a static permittivity of 7.0 to 13.4 by axis. Of three sites it is on the one that is lowest at a charge of +1, by 0.37 and 0.57 eV in PBEsol. Its other charges were started only there, and on another site its levels may differ.", "Aligned by the mean electrostatic potential, HSE06's valence-band top lies 0.88 eV below r²SCAN's, and its conduction-band bottom 0.20 eV above r²SCAN's, whose gap is 6.46 eV with the supercell's settings. Unless it is said below, a deep level stays put while those edges move, so its depth changes by that edge's shift.", "The level (+1/−1) takes more than one electron at once (negative U), and there the charge 0 lies 0.51 eV higher.", "At a charge of +1, it has 1 Si at 1.66 Å and 1 Al at 2.07 Å, where O had 1 Si at 1.59 Å and 1 Al at 1.82 Å. At a charge of −1, it has 2 Si at 2.00 Å, 1 Li at 2.05 Å and 2 O at 2.30 Å, where O had 1 Si at 1.59 Å and 1 Al at 1.82 Å (of which 1 Al is now 2.93 Å away), and lies 1.6 Å off the site.", "These energies put the crystal 7 meV per atom above its competing phases of other formulas, which is within the functional's error, so it is taken as level with them, which narrows the chemical potentials' range or fixes them.", "F₂ and O₂ are taken as no richer than at 1000 K and 1 bar, and all else is at 0 K. With the Fermi level less than 3.27 eV above the valence-band top its energy is below zero, so it would form until it had pushed the Fermi level back.", "Only the nearest neighbours are listed, so longer bonds may be left out. HSE06 often makes so wide a gap too narrow, by a few tenths of an eV or, in the widest, by over 2 eV, so levels may lie further from one edge or both than is given, and one just inside the true gap may be missed. The edges' error also passes into the formation energies of charged states, and of those with a shallow or localised carrier."], "on_the_method": {"known_error": "Twenty donors' levels were 0.15 eV from measured ones on average, but the seven deeper than 0.1 eV were 0.4 off and the worst 1.4; formation energies were 0.5 eV off for Schottky and Frenkel pairs, nearly all in halides, and a like calculation of neutral oxygen vacancies was 0.8 eV off."}}, "run_times": {"this_property": ["Our DFT code, r²SCAN single point (20 atoms, 48 k-points): 7 s on 4 vCPUs (AMD EPYC).", "Our DFT code, HSE06 single point with band energies (20 atoms, 30 k-points, bands at 1 k-point): 32 s on 16 vCPUs (AMD EPYC).", "Our DFT code, r²SCAN single point with band energies (20 atoms, 96 k-points, bands at 4 k-points): 13 s on 4 vCPUs (AMD EPYC).", "Our DFT code, r²SCAN DFPT Γ-point phonons, permittivity and Born charges with their ground state (20 atoms, 48 k-points, further k-points of its own for the field's response): 26 s on 16 vCPUs (AMD EPYC).", "pydefect, finite-size charge corrections, 13 runs: 2 to 3 s each on 4 vCPUs (AMD EPYC), summing to 31 s.", "Its runs, timed or not, include those on the perfect crystal, and any on an element, but not those behind its hull of competing phases."]}}